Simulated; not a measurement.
{"formula": "FeRuRh6", "space_group": "P4/mmm", "property": "electric field gradients and quadrupole couplings", "method": {"name": "r²SCAN", "program": "dft", "known_error": "In our tests on 74 crystals, none a known magnet or with a U, 83 quadrupole couplings lay typically 10% from the measured ones, but small ones can be far off, and in four salts with nearly degenerate d orbitals Fe's Mössbauer splittings were mostly 1.6 to 3 times too large."}, "notes": ["The gradients are for atoms at rest. Vzz is the tensor's principal value of largest size. A coupling is the size of eQVzz/h, for the isotope's tabulated quadrupole moment Q (Stone, IAEA, INDC(NDS)-0833, 2021). A site's number counts its element's sites in the structure's order.", "The remaining notes are on the crystal's structure and ground state.", "r²SCAN puts the magnetic metals Cr, Fe and Co too low in energy beside many of their compounds, so one that has been made can seem unstable, most of all where that element is among its competing phases.", "r²SCAN can give a metal moments that are too large, or that the real one lacks, and can choose the wrong order."], "caution": "Some of these results are doubtful; see the notes after them.", "values": {"sites": {"Fe": {"Vzz_1e21_V_per_m2": -0.5, "asymmetry": 0.76}, "Ru": {"Vzz_1e21_V_per_m2": -0.31, "asymmetry": 0.39, "Vzz_axis": "along c", "isotope": "101Ru", "quadrupole_coupling_size_MHz": 3.4, "highest_NQR_line_MHz": 0.992}, "Rh1": {"Vzz_1e21_V_per_m2": -0.39, "asymmetry": 0.26}, "Rh2": {"Vzz_1e21_V_per_m2": -0.96, "asymmetry": 0.03}, "Rh3": {"Vzz_1e21_V_per_m2": -1.13, "asymmetry": 0.28}}}, "structure": {"cell": {"a": 3.779, "c": 7.605}, "sites": [["Fe", "1a", 0, 0, 0], ["Ru", "1b", 0, 0, 0.5], ["Rh", "1c", 0.5, 0.5, 0], ["Rh", "1d", 0.5, 0.5, 0.5], ["Rh", "4i", 0, 0.5, 0.252]], "relaxed_in": "r²SCAN", "starting_structure": "a calculated one from the Alexandria database"}, "ground_state": {"method": "r²SCAN", "program": "dft", "energy_above_hull_meV_per_atom": 18, "magnetic_order": "antiferromagnetic"}, "notes_on_the_results": {"notes": ["At Ru, a coarser mesh of k-points changes the gradient by 14%.", "By Löwdin's projections, Ru's d orbitals hold 7.17 electrons, and dxy + dx²−y² − (dxz + dyz)/2 − dz² is +0.02, with z along the axis of Vzz. These counts move charge from anions to cations, so they compare only between sites with like neighbours, and to about 0.03 electron. A positive imbalance makes Vzz more positive, but uneven p orbitals, which aren't counted, often outweigh it.", "At Fe, Rh1, Rh2 and Rh3, a coarser mesh of k-points may change the gradient by up to a quarter, or by 0.04 × 10²¹ V/m² where it is small.", "The gradients are those of the magnetic state, whose order, uneven filling of the orbitals or slight distortion can give a site a gradient or an asymmetry that the structure's symmetry forbids. Where it makes a site's atoms differ, the largest is given. Vzz runs from −1.13 to −0.88 at Rh3. An NQR line leaves out the hyperfine field of that order, which would split it."]}, "run_times": {"this_property": ["r²SCAN single point with electric field gradients, 2 runs (16 atoms, spin-polarised): 53 s (400 k-points) and 88 s (882 k-points) on 16 vCPUs (AMD EPYC).", "r²SCAN single point (16 atoms, 400 k-points, spin-polarised): 63 s on 16 vCPUs (AMD EPYC).", "Together these used 54 vCPU-minutes."]}}